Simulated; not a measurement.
{"material": "β-Al₀.₅Ga₁.₅O₃/β-Al₁.₂₅In₀.₂₅Ga₀.₅O₃ on β-Al₀.₅Ga₁.₅O₃(001)", "family": "junctions of β-Ga₂O₃'s alloys", "design": {"substrate": "beta-Al0.5Ga1.5O3", "face": "001", "first": "beta-Al0.5Ga1.5O3", "second": "beta-Al1.25In0.25Ga0.5O3"}, "junction": "β-Al₀.₅Ga₁.₅O₃/β-Al₁.₂₅In₀.₂₅Ga₀.₅O₃ on β-Al₀.₅Ga₁.₅O₃(001)", "structure": "β-gallia", "substrate": "β-Al₀.₅Ga₁.₅O₃", "face": "(001)", "method": {"program": "dft", "version": "0.2.0 for most permittivities and relaxations of superlattices", "settings": "PAW at 520 eV. Each layer is relaxed in r²SCAN as a strained bulk crystal. Its band edges are those of a dielectric-dependent hybrid, which is PBE0 with its share of exact exchange set once to the inverse of the layer's electronic permittivity in r²SCAN. r²SCAN adds the shifts from a finer k-mesh and from spin–orbit coupling. The potentials at the atoms of an r²SCAN superlattice line up the two layers, whose middles are held while the interfaces relax, and the barriers are the mean of its two interfaces'."}, "check_against_measurements": {"summary": "The barrier for electrons was compared with 10 measured junctions of β-(Al,Ga)₂O₃ on β-Ga₂O₃ (Bhuiyan et al., 2020, 2021 and 2023; Wakabayashi et al., 2018), each a valence offset from photoemission plus measured gaps, with up to 52% Al, which was rounded to eighths. Its mean error was 0.07 eV in a value and 0.12 eV in a change between two junctions, but nine of the ten come from one laboratory and are uncertain by 0.15 to 0.2 eV, and four are on (100), which isn't offered here since its calculated value depends by up to 0.2 eV on where the alloy's cell is cut. The barrier for holes, on which the type of alignment rests, failed its check, and the face's effect, alloys with In or more Al, other substrates and the gaps are unchecked.", "properties": {"barrier for electrons": {"bar": "met", "least_change_taken_as_resolved": "0.2 eV"}}, "failed": {"barrier for holes": "an error in a change of 0.133 eV, against a bar of 0.06 and 0.125 for predicting no change"}}, "warnings": "An alloy is one small ordered cell, the interfaces are undoped, and the atoms don't vibrate. Whether a layer could be grown, or would relax its strain, separate or take another structure, is untested.", "definitions": "The barrier for electrons is the second layer's conduction edge less the first's, and that for holes is the first's valence edge less the second's. Of the four methods, the last is the result, and the only one that the check against measurements speaks of. The substrate only sets the lattice in the plane. Strain is positive under tension, against a lattice that in an alloy is interpolated linearly between calculated ones.", "barriers_from_the_first_layer_into_the_second_eV": {"r²SCAN": {"electrons": 0.259, "holes": 0.002}, "HSE06": {"electrons": 0.201, "holes": 0.027}, "dielectric-dependent hybrid": {"electrons": 0.273, "holes": 0.178}, "that hybrid with spin–orbit coupling": {"electrons": 0.274, "holes": 0.177}}, "calculated_alignment": "straddling (type I)", "layers": [{"material": "β-Al₀.₅Ga₁.₅O₃", "is_an_ordered_model_of_an_alloy": true, "strains_along_the_cell_vectors_in_the_plane_percent": [0.0, 0.0], "principal_strains_in_the_plane_percent": [0.0, 0.0], "strain_along_the_growth_percent": -0.04, "mean_bonds_A": {"Al–O": 1.941, "Ga–O": 1.989, "Ga–O in tetrahedra": 1.843}, "electronic_permittivity_r2scan": 3.56, "share_of_exact_exchange": 0.281, "orbitals_of_the_edges_r2scan": {"valence": {"O 2p": 0.984, "Ga 3d": 0.011}, "conduction": {"O 2s": 0.307, "O 2p": 0.046, "Al 3s": 0.075, "Ga 4s": 0.56, "Ga 4p": 0.012}}, "gap_eV": {"r²SCAN": 3.371, "HSE06": 4.501, "dielectric-dependent hybrid": 5.546, "that hybrid with spin–orbit coupling": 5.547}, "structure_before_relaxing_A": {"symbols": ["O", "O", "O", "O", "O", "O", "O", "O", "O", "O", "O", "O", "Al", "Ga", "Al", "Ga", "Ga", "Ga", "Ga", "Ga"], "cell": [[12.142, 0.0, 0.0], [0.0, 3.007, 0.0], [-1.381025, 0.0, 5.593022]], "positions": [[1.851517, 0.0, 0.615232], [7.922517, 1.5035, 0.615232], [5.667508, 0.0, 1.437407], [11.738508, 1.5035, 1.437407], [9.437926, 0.0, 2.44415], [3.366926, 1.5035, 2.44415], [1.323049, 0.0, 3.148871], [7.394049, 1.5035, 3.148871], [5.093466, 0.0, 4.155615], [-0.977534, 1.5035, 4.155615], [8.909457, 0.0, 4.977789], [2.838457, 1.5035, 4.977789], [7.580078, 0.0, 1.756209], [1.509078, 1.5035, 1.756209], [3.180897, 0.0, 3.836813], [9.251897, 1.5035, 3.836813], [10.76611, 0.0, 1.146569], [4.69511, 1.5035, 1.146569], [-0.005135, 0.0, 4.446452], [6.065865, 1.5035, 4.446452]]}, "structure_after_relaxing_A": {"symbols": ["O", "O", "O", "O", "O", "O", "O", "O", "O", "O", "O", "O", "Al", "Ga", "Al", "Ga", "Ga", "Ga", "Ga", "Ga"], "cell": [[12.142, 0.0, 0.0], [0.0, 3.007, 0.0], [-1.398956, 0.0, 5.590977]], "positions": [[1.877135, 0.0, 0.618716], [7.864359, 1.5035, 0.645407], [5.711244, -0.0, 1.439078], [11.747509, 1.5035, 1.44477], [9.363548, 0.0, 2.403462], [3.390356, 1.5035, 2.484016], [1.379497, -0.0, 3.187515], [7.352688, 1.5035, 3.106961], [5.0318, 0.0, 4.151899], [-1.004464, 1.5035, 4.146208], [8.865909, -0.0, 4.972262], [2.878685, 1.5035, 4.94557], [7.536525, -0.0, 1.753501], [1.518086, 1.5035, 1.78047], [3.20652, 0.0, 3.837476], [9.224958, 1.5035, 3.810507], [10.737857, 0.0, 1.147074], [4.699772, 1.5035, 1.14132], [0.005188, -0.0, 4.443904], [6.043272, 1.5035, 4.449657]]}}, {"material": "β-Al₁.₂₅In₀.₂₅Ga₀.₅O₃", "is_an_ordered_model_of_an_alloy": true, "strains_along_the_cell_vectors_in_the_plane_percent": [-0.12, 0.07], "principal_strains_in_the_plane_percent": [-0.12, 0.07], "strain_along_the_growth_percent": 0.28, "mean_bonds_A": {"In–O": 2.127, "Al–O": 1.951, "Al–O in tetrahedra": 1.783, "Ga–O in tetrahedra": 1.837}, "electronic_permittivity_r2scan": 3.31, "share_of_exact_exchange": 0.302, "orbitals_of_the_edges_r2scan": {"valence": {"O 2p": 0.978, "Al 3p": 0.013}, "conduction": {"O 2s": 0.278, "O 2p": 0.115, "In 5s": 0.178, "In 5p": 0.007, "Al 3s": 0.153, "Al 3p": 0.015, "Ga 4s": 0.251}}, "gap_eV": {"r²SCAN": 3.632, "HSE06": 4.729, "dielectric-dependent hybrid": 5.997, "that hybrid with spin–orbit coupling": 5.998}, "structure_before_relaxing_A": {"symbols": ["O", "O", "O", "O", "O", "O", "O", "O", "O", "O", "O", "O", "In", "Al", "Al", "Al", "Al", "Ga", "Al", "Ga"], "cell": [[12.142, 0.0, 0.0], [0.0, 3.007, 0.0], [-1.338274, 0.0, 5.585906]], "positions": [[1.85622, 0.0, 0.61445], [7.92722, 1.5035, 0.61445], [5.678496, 0.0, 1.435578], [11.749496, 1.5035, 1.435578], [9.456608, 0.0, 2.441041], [3.385608, 1.5035, 2.441041], [1.347118, 0.0, 3.144865], [7.418118, 1.5035, 3.144865], [5.125231, 0.0, 4.150328], [-0.945769, 1.5035, 4.150328], [8.947507, 0.0, 4.971456], [2.876507, 1.5035, 4.971456], [7.593502, 0.0, 1.753974], [1.522502, 1.5035, 1.753974], [3.210224, 0.0, 3.831931], [9.281224, 1.5035, 3.831931], [10.774874, 0.0, 1.145111], [4.703874, 1.5035, 1.145111], [0.028853, 0.0, 4.440795], [6.099853, 1.5035, 4.440795]]}, "structure_after_relaxing_A": {"symbols": ["O", "O", "O", "O", "O", "O", "O", "O", "O", "O", "O", "O", "In", "Al", "Al", "Al", "Al", "Ga", "Al", "Ga"], "cell": [[12.142, 0.0, 0.0], [0.0, 3.007, 0.0], [-1.336905, 0.0, 5.600363]], "positions": [[1.780614, -0.0, 0.632846], [8.01654, 1.5035, 0.4427], [5.51995, -0.0, 1.350427], [11.774965, 1.5035, 1.47177], [9.663507, 0.0, 2.554936], [3.249447, 1.5035, 2.417494], [1.295477, -0.0, 3.162586], [7.539431, 1.5035, 3.335128], [4.984007, -0.0, 4.055088], [-0.837879, 1.5035, 4.235015], [9.184113, 0.0, 5.074997], [2.814447, 1.5035, 4.862428], [7.604963, 0.0, 1.793252], [1.448895, 1.5035, 1.773241], [3.118175, -0.0, 3.750617], [9.449379, 1.5035, 3.957511], [10.876298, 0.0, 1.212882], [4.51613, 1.5035, 1.049426], [0.055956, 0.0, 4.493408], [5.996534, 1.5035, 4.377873]]}}], "superlattice": {"thicknesses_A": {"β-Al₀.₅Ga₁.₅O₃": 14.0, "β-Al₁.₂₅In₀.₂₅Ga₀.₅O₃": 14.0}, "atoms_held": [1, 4, 7, 10, 13, 16, 19, 21, 23, 25, 26, 28, 31, 34, 37, 39, 41, 44, 46, 48, 51, 53, 54, 56, 58, 60, 63, 66, 69, 72, 75, 78, 80, 82, 85, 88, 91, 93, 95, 98], "structure_before_relaxing_A": {"symbols": ["O", "O", "O", "O", "O", "O", "O", "O", "O", "O", "O", "O", "O", "O", "O", "O", "O", "O", "O", "O", "O", "O", "O", "O", "O", "O", "O", "O", "O", "O", "Al", "Al", "Al", "Ga", "Ga", "Ga", "Al", "Al", "Ga", "Ga", "Ga", "Ga", "Ga", "Ga", "Ga", "Ga", "Ga", "Ga", "Ga", "Ga", "O", "O", "O", "O", "O", "O", "O", "O", "O", "O", "O", "O", "O", "O", "O", "O", "O", "O", "O", "O", "O", "O", "O", "O", "O", "O", "O", "O", "O", "O", "In", "In", "Al", "Al", "Al", "Al", "Al", "Al", "Al", "Al", "Al", "Al", "Ga", "Ga", "Al", "Al", "Al", "Ga", "Ga", "Ga"], "cell": [[12.142, 0.0, 0.0], [0.0, 3.007, 0.0], [5.302348, 0.0, 27.97835]], "positions": [[1.877135, 0.0, 0.618716], [12.620179, 0.0, 6.209693], [11.221223, 0.0, 11.80067], [7.864359, 1.5035, 0.645407], [6.465403, 1.5035, 6.236384], [5.066447, 1.5035, 11.827361], [5.711244, 0.0, 1.439078], [4.312288, 0.0, 7.030055], [2.913332, 0.0, 12.621032], [11.747509, 1.5035, 1.44477], [10.348553, 1.5035, 7.035747], [8.949597, 1.5035, 12.626724], [9.363548, 0.0, 2.403462], [7.964592, 0.0, 7.994439], [6.565636, 0.0, 13.585416], [3.390356, 1.5035, 2.484016], [1.9914, 1.5035, 8.074993], [12.734444, 1.5035, 13.66597], [1.379497, 0.0, 3.187515], [12.122541, 0.0, 8.778492], [7.352688, 1.5035, 3.106961], [5.953732, 1.5035, 8.697938], [5.0318, 0.0, 4.151899], [3.632844, 0.0, 9.742876], [11.137536, 1.5035, 4.146208], [9.73858, 1.5035, 9.737185], [8.865909, 0.0, 4.972262], [7.466953, 0.0, 10.563239], [2.878685, 1.5035, 4.94557], [13.621729, 1.5035, 10.536547], [7.536525, 0.0, 1.753501], [6.137569, 0.0, 7.344478], [4.738613, 0.0, 12.935455], [1.518086, 1.5035, 1.78047], [12.26113, 1.5035, 7.371447], [10.862174, 1.5035, 12.962424], [3.20652, 0.0, 3.837476], [1.807564, 0.0, 9.428453], [9.224958, 1.5035, 3.810507], [7.826002, 1.5035, 9.401484], [10.737857, 0.0, 1.147074], [9.338901, 0.0, 6.738051], [7.939945, 0.0, 12.329028], [4.699772, 1.5035, 1.14132], [3.300816, 1.5035, 6.732297], [14.04386, 1.5035, 12.323274], [12.147188, 0.0, 4.443904], [10.748232, 0.0, 10.034881], [6.043272, 1.5035, 4.449657], [4.644316, 1.5035, 10.040634], [9.756772, 0.0, 17.41047], [8.419867, 0.0, 23.010833], [3.850698, 1.5035, 17.220324], [14.655793, 1.5035, 22.820687], [13.496108, 0.0, 18.128051], [12.159203, 0.0, 23.728414], [7.609123, 1.5035, 18.249394], [6.272218, 1.5035, 23.849757], [5.497665, 0.0, 19.33256], [16.30276, 0.0, 24.932923], [11.225605, 1.5035, 19.195118], [9.8887, 1.5035, 24.795481], [10.60854, 0.0, 14.339847], [9.271635, 0.0, 19.94021], [7.93473, 0.0, 25.540573], [4.710494, 1.5035, 14.512389], [15.515589, 1.5035, 20.112752], [14.178684, 1.5035, 25.713115], [14.29707, 0.0, 15.232349], [12.960165, 0.0, 20.832712], [11.62326, 0.0, 26.433075], [8.475184, 1.5035, 15.412276], [7.138279, 1.5035, 21.012639], [5.801374, 1.5035, 26.613002], [6.355176, 0.0, 16.252258], [5.018271, 0.0, 21.852621], [15.823366, 0.0, 27.452984], [12.12751, 1.5035, 16.039689], [10.790605, 1.5035, 21.640052], [9.4537, 1.5035, 27.240415], [15.581121, 0.0, 18.570876], [14.244216, 0.0, 24.171239], [9.425053, 1.5035, 18.550865], [8.088148, 1.5035, 24.151228], [12.431238, 0.0, 14.927878], [11.094333, 0.0, 20.528241], [9.757428, 0.0, 26.128604], [6.620442, 1.5035, 15.134772], [5.283537, 1.5035, 20.735135], [16.088632, 1.5035, 26.335498], [6.710456, 0.0, 17.990506], [5.373551, 0.0, 23.590869], [12.492288, 1.5035, 17.82705], [11.155383, 1.5035, 23.427413], [9.369019, 0.0, 15.670669], [8.032114, 0.0, 21.271032], [6.695209, 0.0, 26.871395], [3.167597, 1.5035, 15.555134], [13.972692, 1.5035, 21.155497], [12.635787, 1.5035, 26.75586]]}, "structure_after_relaxing_A": {"symbols": ["O", "O", "O", "O", "O", "O", "O", "O", "O", "O", "O", "O", "O", "O", "O", "O", "O", "O", "O", "O", "O", "O", "O", "O", "O", "O", "O", "O", "O", "O", "Al", "Al", "Al", "Ga", "Ga", "Ga", "Al", "Al", "Ga", "Ga", "Ga", "Ga", "Ga", "Ga", "Ga", "Ga", "Ga", "Ga", "Ga", "Ga", "O", "O", "O", "O", "O", "O", "O", "O", "O", "O", "O", "O", "O", "O", "O", "O", "O", "O", "O", "O", "O", "O", "O", "O", "O", "O", "O", "O", "O", "O", "In", "In", "Al", "Al", "Al", "Al", "Al", "Al", "Al", "Al", "Al", "Al", "Ga", "Ga", "Al", "Al", "Al", "Ga", "Ga", "Ga"], "cell": [[12.142, 0.0, 0.0], [0.0, 3.007, 0.0], [5.302348, 0.0, 27.97835]], "positions": [[1.844025, 0.0, 0.562192], [12.620179, 0.0, 6.209693], [11.195062, -0.0, 11.81249], [7.84295, 1.5035, 0.655077], [6.465403, 1.5035, 6.236384], [5.118709, 1.5035, 11.852171], [5.703721, 0.0, 1.405719], [4.312288, 0.0, 7.030055], [2.963615, -0.0, 12.659578], [11.750607, 1.5035, 1.503471], [10.348553, 1.5035, 7.035747], [8.925947, 1.5035, 12.605301], [9.359035, 0.0, 2.397396], [7.964592, 0.0, 7.994439], [6.625915, -0.0, 13.694381], [3.383706, 1.5035, 2.463422], [1.9914, 1.5035, 8.074993], [12.715832, 1.5035, 13.634679], [1.382755, 0.0, 3.182867], [12.122541, 0.0, 8.778492], [7.348198, 1.5035, 3.106394], [5.953732, 1.5035, 8.697938], [5.030844, 0.0, 4.137263], [3.632844, 0.0, 9.742876], [11.131768, 1.5035, 4.1645], [9.73858, 1.5035, 9.737185], [8.865909, 0.0, 4.972262], [7.456186, -0.0, 10.56695], [2.878685, 1.5035, 4.94557], [13.638036, 1.5035, 10.548696], [7.527539, -0.0, 1.770315], [6.137569, 0.0, 7.344478], [4.820445, -0.0, 12.987451], [1.521552, 1.5035, 1.748609], [12.26113, 1.5035, 7.371447], [10.815141, 1.5035, 12.971492], [3.195856, -0.0, 3.833486], [1.807564, 0.0, 9.428453], [9.23053, 1.5035, 3.812897], [7.826002, 1.5035, 9.401484], [10.760414, -0.0, 1.162358], [9.338901, 0.0, 6.738051], [7.916415, -0.0, 12.343463], [4.684231, 1.5035, 1.119448], [3.300816, 1.5035, 6.732297], [14.075379, 1.5035, 12.331392], [12.147188, 0.0, 4.443904], [10.744404, -0.0, 10.043076], [6.043272, 1.5035, 4.449657], [4.654219, 1.5035, 10.060347], [9.726873, 0.0, 17.392192], [8.419867, 0.0, 23.010833], [3.892236, 1.5035, 17.214956], [14.655793, 1.5035, 22.820687], [13.496108, 0.0, 18.128051], [12.150027, 0.0, 23.715084], [7.609123, 1.5035, 18.249394], [6.278381, 1.5035, 23.867872], [5.497665, 0.0, 19.33256], [16.286065, 0.0, 24.902484], [11.225605, 1.5035, 19.195118], [9.907754, 1.5035, 24.819597], [10.651675, -0.0, 14.39585], [9.271635, 0.0, 19.94021], [7.963735, -0.0, 25.561501], [4.675834, 1.5035, 14.343062], [15.515589, 1.5035, 20.112752], [14.159689, 1.5035, 25.726962], [14.3427, -0.0, 15.298138], [12.960165, 0.0, 20.832712], [11.687047, 0.0, 26.462048], [8.419709, 1.5035, 15.34501], [7.138279, 1.5035, 21.012639], [5.773927, 1.5035, 26.601139], [6.308618, -0.0, 16.229275], [5.018271, 0.0, 21.852621], [15.748578, 0.0, 27.348206], [12.155298, 1.5035, 16.053523], [10.790605, 1.5035, 21.640052], [9.554045, 1.5035, 27.305546], [15.581121, 0.0, 18.570876], [14.206327, -0.0, 24.174023], [9.425053, 1.5035, 18.550865], [8.10985, 1.5035, 24.162678], [12.502947, -0.0, 14.966416], [11.094333, 0.0, 20.528241], [9.8098, -0.0, 26.179092], [6.525665, 1.5035, 15.089586], [5.283537, 1.5035, 20.735135], [16.067782, 1.5035, 26.263566], [6.699398, 0.0, 17.975781], [5.373551, 0.0, 23.590869], [12.501788, 1.5035, 17.833159], [11.155383, 1.5035, 23.427413], [9.328552, -0.0, 15.651637], [8.032114, 0.0, 21.271032], [6.683912, 0.0, 26.833319], [3.234452, 1.5035, 15.524712], [13.972692, 1.5035, 21.155497], [12.674783, 1.5035, 26.873819]]}}, "run_times": ["r²SCAN relaxation of a strained layer in the DFT code, 2 runs (20 atoms): 17 to 37 s each on 16 vCPUs (AMD EPYC, Intel Xeon).", "r²SCAN bands and permittivity of a strained layer in the DFT code, 2 runs (20 atoms): 76 to 79 s each on 16 vCPUs (AMD EPYC).", "r²SCAN, HSE06, dielectric-dependent hybrid and spin–orbit levels of a strained layer in the DFT code, 2 runs (20 atoms): 54 to 100 s each on 16 vCPUs (AMD EPYC, Intel Xeon).", "r²SCAN relaxation of the superlattice (100 atoms): 142 s on 16 vCPUs (Intel Xeon)."]}